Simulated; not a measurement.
{"formula": "Ag3CuIn4Te8", "space_group": "P-4", "property": "surface energy and band edges", "of": {"face": "(1 1 0)", "terminations": ["AgCuIn2Te4, with Te at 2.12 Å beneath it as cut", "Te, with Ag2In2Te2 at 0.14 Å beneath it as cut"]}, "method": {"name": "r²SCAN+rVV10 on a slab, with HSE06 for the band edges that are marked so", "program": "dft", "known_error": "In our tests on ten faces, ionisation energies were on average 0.4 eV off in HSE06 and 0.8 in r²SCAN, and up to 1.1 and 1.7 too low (MgO), and seven faces' affinities 0.3 and 0.4 eV off on average, and up to 0.9 and 1.2; the surface energy is untested."}, "notes": ["Those differ slightly, which adds to the error of any difference between the runs, and can by itself fail a check.", "The cut breaks 3.5 In–Te (2.80 to 2.82 Å), 2.6 Ag–Te (2.76 to 2.77 Å) and 0.9 Cu–Te (2.59 Å) bonds per nm², for the two new faces together.", "The slab's two sides differ, so its energy and stress are their means, and any pair of numbers is in the order of the terminations.", "The slab is bare and stoichiometric. A learned potential (PET-OMat) chose its cut and starting positions, from which r²SCAN+rVV10 relaxed it, with its middle held. A reconstruction may have been missed.", "The remaining notes are on the crystal's structure and ground state.", "The ground state's two gaps alone don't show whether spin–orbit coupling has inverted the bands.", "r²SCAN+rVV10 puts Cu's and Ag's filled d levels too high, so such a compound's gap is typically 0.6 to 1.1 eV too narrow, and can close.", "With spin–orbit coupling a gap in r²SCAN+rVV10 is usually too narrow, unless the bands are inverted, so it needn't be nearer the real one than the gap without."], "caution": "Some of these results are doubtful; see the notes after them.", "structure": {"cell": {"a": 6.39, "c": 12.734}, "sites": [["Ag", "1a", 0, 0, 0], ["Ag", "2g", 0, 0.5, 0.2578], ["Cu", "1d", 0.5, 0.5, 0.5], ["In", "1b", 0, 0, 0.5], ["In", "1c", 0.5, 0.5, 0], ["In", "2g", 0, 0.5, 0.7464], ["Te", "4h", 0.2424, 0.2506, 0.1276], ["Te", "4h", 0.2641, 0.7336, 0.3834]], "relaxed_in": "r²SCAN+rVV10", "starting_structure": "a calculated one from the Materials Project", "slab": {"atoms": 80, "thickness_A": 22.6, "surface_cell": {"a": 9.04, "b": 12.73, "gamma": 90.0}}}, "values": {"mean_surface_energy_J_per_m2": 0.4, "ionisation_energy_eV": [5.1, 5.08], "electron_affinity_eV": [4.59, 4.57], "ionisation_energy_hse06_eV": [5.4, 5.38], "electron_affinity_hse06_eV": [4.42, 4.4], "mean_tensile_surface_stress_averaged_over_directions_N_per_m": 0.5, "outer_atoms_move_out_from_slab_middle_A": [{"Te": {"least": 0.0, "greatest": 0.56}, "Cu": -0.69, "In": -0.65, "Ag": -0.69}, {"Te": -0.11}]}, "ground_state": {"method": "r²SCAN+rVV10", "program": "dft", "energy_above_hull_meV_per_atom": 5, "magnetic_order": "none"}, "notes_on_the_results": {"notes": ["The values leave out spin–orbit coupling, which takes the crystal's gap from 0.50 to 0.32 eV, and can move both band edges. If it inverts the bands, the real face may have states that cross the gap."]}, "run_times": {"this_property": ["The learned potential PET-OMat, first guess at the structure, which DFT may not use (16 atoms): 9 s on 4 vCPUs (AMD EPYC).", "The learned potential PET-OMat, screening and relaxations of candidate slabs, 3 runs (at most 128 atoms): from 68 s (1 face) to 8.3 min (13 faces) on 16 vCPUs (AMD EPYC), summing to 11 min.", "r²SCAN+rVV10 single point, 34 runs: from 19 s (16 atoms, 75 k-points) to 11 min (160 atoms, 6 k-points, cell with vacuum) on 16 vCPUs (Intel Xeon), summing to 95 min.", "r²SCAN+rVV10 single point (160 atoms, 15 k-points, cell with vacuum): 21 min on 32 vCPUs (Intel Xeon).", "r²SCAN+rVV10 single point (16 atoms, 60 k-points): 99 s on 4 vCPUs (Intel Xeon).", "r²SCAN+rVV10 relaxation in a fixed cell, 12 runs (cell with vacuum): from 72 s (32 atoms, 8 k-points, 5 steps) to 13 min (160 atoms, 4 k-points, 7 steps) on 16 vCPUs (Intel Xeon), summing to 51 min.", "r²SCAN+rVV10 single point with band energies, 6 runs: from 7 s (16 atoms, 75 k-points, bands at 1 k-point) to 6.2 min (64 atoms, 15 k-points, bands at 17 k-points, cell with vacuum) on 16 vCPUs, summing to 21 min.", "r²SCAN+rVV10 single point with band energies (16 atoms, 54 k-points, bands at 1 k-point): 43 s on 4 vCPUs (Intel Xeon).", "r²SCAN+rVV10 single point with band energies (160 atoms, 6 k-points, bands at 10 k-points, cell with vacuum): 15 min on 32 vCPUs (Intel Xeon).", "HSE06 single point (16 atoms, 54 k-points): 29 s on 32 vCPUs (AMD EPYC).", "HSE06 single point (16 atoms, 54 k-points): 3.2 min on 32 vCPUs (AMD EPYC).", "HSE06 single point, 5 runs (cell with vacuum): from 2.9 min (32 atoms, 6 k-points) to 5.7 min (48 atoms, 4 k-points) on 16 vCPUs (Intel Xeon), summing to 20 min.", "Together these used 74 vCPU-hours.", "These runs were for 7 cuts of its faces together."]}}